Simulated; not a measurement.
{"formula": "Ti2Ga3", "space_group": "Fdd2", "property": "electric field gradients and quadrupole couplings", "method": {"name": "r²SCAN", "program": "dft", "known_error": "In our tests on 74 crystals, 83 quadrupole couplings of various elements lay typically 10% from the measured ones, and within 25% four times in five, though small ones can be far off."}, "notes": ["The gradients are for atoms at rest. Vzz is the tensor's principal value of largest size. A coupling is the size of eQVzz/h, for the isotope's tabulated quadrupole moment Q (Stone, IAEA, INDC(NDS)-0833, 2021). A site's number counts its element's sites in the structure's order."], "caution": "Some of these results are doubtful; see the notes after them.", "values": {"sites": {"Ti": {"Vzz_1e21_V_per_m2": -1.44, "asymmetry": 0.66, "isotope": "49Ti", "quadrupole_coupling_size_MHz": 8.63, "highest_NQR_line_MHz": 1.76}, "Ga1": {"Vzz_1e21_V_per_m2": 6.82, "asymmetry": 0.77, "Vzz_axis": "along c", "isotope": "69Ga", "quadrupole_coupling_size_MHz": 28.2, "highest_NQR_line_MHz": 15.4}, "Ga2": {"Vzz_1e21_V_per_m2": 7.53, "asymmetry": 0.66, "Vzz_axis": "at 40° to its shortest bond (to Ga)", "isotope": "69Ga", "quadrupole_coupling_size_MHz": 31.2, "highest_NQR_line_MHz": 16.7}}}, "structure": {"cell": {"a": 9.095, "b": 13.013, "c": 5.257}, "sites": [["Ti", "16b", 0.061, 0.1973, 0], ["Ga", "8a", 0, 0, 0.1092], ["Ga", "16b", 0.0651, 0.1115, 0.5154]], "relaxed_in": "r²SCAN", "starting_structure": "a calculated one from the Alexandria database"}, "ground_state": {"method": "r²SCAN", "program": "dft", "energy_above_hull_meV_per_atom": 8, "magnetic_order": "none"}, "notes_on_the_results": {"notes": ["By Löwdin's projections, Ga1's p orbital along the axis of Vzz holds 0.71 electrons, and the two across it 0.83 each on average; Ga2's p orbital along the axis of Vzz holds 0.66 electrons, and the two across it 0.87 each on average. These counts move charge from anions to cations, so they compare only between sites with like neighbours, and to about 0.03 electron. In our tests such counts followed large changes of a gradient, but not always those of about 10%.", "At Ti, a coarser mesh of k-points may change the gradient by up to a quarter, or by 0.04 × 10²¹ V/m² where it is small.", "The remaining notes are on the crystal's structure and ground state.", "The crystal lies 8 meV per atom above another structure of this formula, a measured one (COD 1522704) in space group P4/m."]}, "run_times": {"this_property": ["r²SCAN single point with electric field gradients, 2 runs (10 atoms): 20 s (1,323 k-points) and 39 s (2,916 k-points) on 16 vCPUs (AMD EPYC).", "r²SCAN single point (10 atoms, 576 k-points): 45 s on 4 vCPUs (AMD EPYC).", "Together these used 19 vCPU-minutes."]}}